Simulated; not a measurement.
{"series": "Fluorite oxides with 2 La on cation sites, 1 Ce on cation sites and 1 anion vacancy, in a cell of 32 formula units, stress-free", "what_changes": "the host", "about": "These values are gathered from the members' own records, and the series may have further members that aren't given here. A pair of members is compared in the methods that have both. The methods disagree on it if two put it in opposite orders, each by more than any stated margin, and it's otherwise too close to tell if one is within that margin. Signs are counted likewise. A percentage is null where the mean size is within the margin. Agreement between methods doesn't show that they're right.", "quantities": [{"quantity": "the monoclinic (P2₁/c) phase's energy over the polar phase's, in meV per formula unit"}, {"quantity": "the tetragonal (P4₂/nmc) phase's energy over the polar phase's, in meV per formula unit"}, {"quantity": "the polar phase's gap, in eV", "methods_and_checks": ["DFT, from structures that the learned potential PET-MAD proposed. Each semilocal functional has its own relaxations, and any other method is a single point on those of r²SCAN+rVV10. The gap counts a defect's level. The nearest checks against measurements follow. The HSE06 gap, against a film of Hf0.5Zr0.5O2: 6% too high on 1 value (mark 10%). This met our marks."], "members": [{"member": "Hf0.5Zr0.5O2", "r²SCAN+rVV10": 2.35, "r²SCAN": 2.31, "PBEsol": 2.07, "LDA": 2.14, "HSE06": 3.96}, {"member": "HfO2", "r²SCAN+rVV10": 2.35, "r²SCAN": 2.3, "PBEsol": 2.07, "LDA": 2.13, "HSE06": 3.98}, {"member": "ZrO2", "r²SCAN+rVV10": 2.36, "r²SCAN": 2.32, "PBEsol": 2.08, "LDA": 2.14, "HSE06": 3.96}], "agreement": {"margin": 0.03, "all methods": {"on_each_member's_sign": {"agree": 3, "disagree": 0}, "on_each_pair's_order": {"agree": 0, "disagree": 0, "too_close_to_tell": 3}}, "r²SCAN against r²SCAN+rVV10": {"on_each_member's_sign": {"agree": 3, "disagree": 0}, "on_each_pair's_order": {"agree": 0, "disagree": 0, "too_close_to_tell": 3}, "mean_difference": -0.0433, "mean_absolute_difference_as_percent_of_the_mean_size": 1.8, "mean_absolute_difference_in_changes_between_members_as_percent_of_their_mean_size": null}, "PBEsol against r²SCAN+rVV10": {"on_each_member's_sign": {"agree": 3, "disagree": 0}, "on_each_pair's_order": {"agree": 0, "disagree": 0, "too_close_to_tell": 3}, "mean_difference": -0.28, "mean_absolute_difference_as_percent_of_the_mean_size": 11.9, "mean_absolute_difference_in_changes_between_members_as_percent_of_their_mean_size": null}, "LDA against r²SCAN+rVV10": {"on_each_member's_sign": {"agree": 3, "disagree": 0}, "on_each_pair's_order": {"agree": 0, "disagree": 0, "too_close_to_tell": 3}, "mean_difference": -0.217, "mean_absolute_difference_as_percent_of_the_mean_size": 9.2, "mean_absolute_difference_in_changes_between_members_as_percent_of_their_mean_size": null}, "HSE06 against r²SCAN+rVV10": {"on_each_member's_sign": {"agree": 3, "disagree": 0}, "on_each_pair's_order": {"agree": 0, "disagree": 0, "too_close_to_tell": 3}, "mean_difference": 1.61, "mean_absolute_difference_as_percent_of_the_mean_size": 68.6, "mean_absolute_difference_in_changes_between_members_as_percent_of_their_mean_size": null}}}, {"quantity": "the barrier to uniform reversal by the tetragonal structure, in meV per formula unit"}, {"quantity": "the barrier to uniform reversal across the cation planes, in meV per formula unit"}, {"quantity": "the barrier on the lowest free path found, in meV per formula unit"}, {"quantity": "the polarisation that reverses by the tetragonal structure, in μC/cm²", "methods_and_checks": ["DFT, from structures that the learned potential PET-MAD proposed. Each semilocal functional has its own relaxations, and any other method is a single point on those of r²SCAN+rVV10. The nearest checks against measurements follow, for r²SCAN+rVV10. The polarisation by the tetragonal route, against spontaneous ones inferred from Y-doped HfO2 films: 12% off on 3 values (mark 20%). This met our marks. That polarisation, against √3 times the remanent one of (111) HfO2 films with Ce, Y or Zr: 2.1 times as large on 5 values (mark 20%); the changes are 46% off; 2 of 2 go the right way. This missed our marks. A remanent value counts only the part of a film that is polar and switches."], "members": [{"member": "Hf0.5Zr0.5O2", "r²SCAN+rVV10": 45.1, "r²SCAN": 43.5, "PBEsol": 45.5, "LDA": 46.6}, {"member": "HfO2", "r²SCAN+rVV10": 46.4, "r²SCAN": 44.5, "PBEsol": 46.3, "LDA": 48.2}, {"member": "ZrO2", "note": "Its own record lists a doubt. In LDA, the reversed state of the route by the tetragonal structure relaxed to a structure nearer to the tetragonal phase.", "r²SCAN+rVV10": 44.4, "r²SCAN": 42.5, "PBEsol": 44.7}], "agreement": {"margin": 0.3, "all methods": {"on_each_member's_sign": {"agree": 3, "disagree": 0}, "on_each_pair's_order": {"agree": 3, "disagree": 0}}, "r²SCAN against r²SCAN+rVV10": {"on_each_member's_sign": {"agree": 3, "disagree": 0}, "on_each_pair's_order": {"agree": 3, "disagree": 0}, "mean_difference": -1.8, "mean_absolute_difference_as_percent_of_the_mean_size": 4.0, "mean_absolute_difference_in_changes_between_members_as_percent_of_their_mean_size": 15.0}, "PBEsol against r²SCAN+rVV10": {"on_each_member's_sign": {"agree": 3, "disagree": 0}, "on_each_pair's_order": {"agree": 3, "disagree": 0}, "mean_difference": 0.2, "mean_absolute_difference_as_percent_of_the_mean_size": 0.6, "mean_absolute_difference_in_changes_between_members_as_percent_of_their_mean_size": 25.0}, "LDA against r²SCAN+rVV10": {"on_each_member's_sign": {"agree": 2, "disagree": 0}, "on_each_pair's_order": {"agree": 1, "disagree": 0}, "mean_difference": 1.65, "mean_absolute_difference_as_percent_of_the_mean_size": 3.6, "mean_absolute_difference_in_changes_between_members_as_percent_of_their_mean_size": 23.1}}}, {"quantity": "the polarisation that reverses across the cation planes, in μC/cm²", "methods_and_checks": ["DFT, from structures that the learned potential PET-MAD proposed. Each semilocal functional has its own relaxations, and any other method is a single point on those of r²SCAN+rVV10. The nearest checks against measurements follow, for r²SCAN+rVV10. The polarisation by the tetragonal route, against spontaneous ones inferred from Y-doped HfO2 films: 12% off on 3 values (mark 20%). This met our marks. That polarisation, against √3 times the remanent one of (111) HfO2 films with Ce, Y or Zr: 2.1 times as large on 5 values (mark 20%); the changes are 46% off; 2 of 2 go the right way. This missed our marks. A remanent value counts only the part of a film that is polar and switches."], "members": [{"member": "Hf0.5Zr0.5O2", "r²SCAN+rVV10": 68.6, "r²SCAN": 69.6, "PBEsol": 68.8, "LDA": 69.2}, {"member": "HfO2", "r²SCAN+rVV10": 68.8, "r²SCAN": 69.9, "PBEsol": 69.0, "LDA": 69.0}, {"member": "ZrO2", "r²SCAN+rVV10": 68.2, "r²SCAN": 69.4, "PBEsol": 68.7, "LDA": 69.3}], "agreement": {"margin": 0.3, "all methods": {"on_each_member's_sign": {"agree": 3, "disagree": 0}, "on_each_pair's_order": {"agree": 0, "disagree": 0, "too_close_to_tell": 3}}, "r²SCAN against r²SCAN+rVV10": {"on_each_member's_sign": {"agree": 3, "disagree": 0}, "on_each_pair's_order": {"agree": 1, "disagree": 0, "too_close_to_tell": 2}, "mean_difference": 1.1, "mean_absolute_difference_as_percent_of_the_mean_size": 1.6, "mean_absolute_difference_in_changes_between_members_as_percent_of_their_mean_size": 33.3}, "PBEsol against r²SCAN+rVV10": {"on_each_member's_sign": {"agree": 3, "disagree": 0}, "on_each_pair's_order": {"agree": 0, "disagree": 0, "too_close_to_tell": 3}, "mean_difference": 0.3, "mean_absolute_difference_as_percent_of_the_mean_size": 0.4, "mean_absolute_difference_in_changes_between_members_as_percent_of_their_mean_size": 50.0}, "LDA against r²SCAN+rVV10": {"on_each_member's_sign": {"agree": 3, "disagree": 0}, "on_each_pair's_order": {"agree": 0, "disagree": 0, "too_close_to_tell": 3}, "mean_difference": 0.633, "mean_absolute_difference_as_percent_of_the_mean_size": 0.9, "mean_absolute_difference_in_changes_between_members_as_percent_of_their_mean_size": 150.0}}}]}